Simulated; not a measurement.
{"formula": "RbBeAmF6", "space_group": "P2_1/m", "property": "effective masses", "method": {"name": "r²SCAN without spin–orbit coupling or phonons, as the bare bands' conductivity masses, averaged over each edge's carriers at 300 K", "program": "The DFT code and BoltzTraP2 26.3.1"}, "notes": ["A carrier's mass is the harmonic mean over directions.", "The distance to the next band is the least at one k-point, among the states within 0.1 eV of the edge.", "The moments are held in their order, which a real crystal may have lost at 300 K. Another order, even of nearly the same energy, can halve or double a heavy mass.", "Values are capped at 50 mₑ. A heavier mass is only rough, and the interpolation's noise can make it far too light.", "In reality an actinide's 5f bands are much changed by spin–orbit coupling and by correlation, which are left out, so the figures for any edge that is made of them are only a rough guide.", "Coordinates of k are in the reciprocal axes of the conventional cell.", "The remaining notes are on the crystal's structure and ground state.", "Nearly all the compounds of Am from which the hull is built are copies of like elements' compounds, so a missing competing phase is likelier than usual.", "A partly filled 5f shell has several states in r²SCAN, and a calculation can end in one that is up to 0.1 eV per atom above the lowest, with another gap and another ranking of the magnetic orders. In our tests against measurement, r²SCAN bound trivalent americium too weakly, by about 0.8 eV for each Am atom, and tetravalent by 0.4. So it can make americium divalent where it really isn't.", "The ground state's moments on americium are the spins alone, without the orbital moments that spin–orbit coupling brings. In trivalent americium, the usual kind, the orbital moment cancels the spin, so americium may really have no moment.", "r²SCAN puts the filled 5f levels of americium too high and the empty ones too low, so the real gap may be much wider than r²SCAN's, as it was by 1.5 to 2 eV in our tests of three dioxides.", "With spin–orbit coupling a gap in r²SCAN is usually too narrow, so it needn't be nearer the real one than the gap without.", "r²SCAN can choose the wrong magnetic order, or give one to a crystal that really has none."], "caution": "Some of these results are doubtful; see the notes after them.", "structure": {"cell": {"a": 6.509, "b": 6.037, "c": 7.337, "beta": 112.93}, "sites": [["Rb", "2e", 0.0799, 0.25, 0.2186], ["Be", "2e", 0.7683, 0.25, 0.5339], ["Am", "2e", 0.3891, 0.25, 0.8174], ["F", "2e", 0.5596, 0.25, 0.5837], ["F", "2e", 0.9818, 0.25, 0.7279], ["F", "4f", 0.2306, 0.543, 0.591], ["F", "4f", 0.3147, 0.5029, 0.0306]], "relaxed_in": "r²SCAN", "starting_structure": "a guess, made by putting other elements into another crystal's structure, with its cell estimated from like compounds, by learned potentials and a fit to DFT's volumes"}, "values": {"electron_mass_mₑ": "over 50", "electron_masses_by_direction_mₑ": {"along b": "over 50", "along a": "over 50", "normal to the ab plane": "over 50"}, "electron_density_of_states_mass_mₑ": 34, "effective_density_of_conduction_states_at_300_K_per_cm3": 5e+21, "conduction_bottom_at": "zone-boundary point k = (0.5, 0.5, 0)", "distance_to_the_next_conduction_band_of_its_spin_eV": 2.63, "hole_mass_mₑ": "over 50", "hole_masses_by_direction_mₑ": {"along b": "over 50", "at 2° from a": "over 50", "at 2° from the normal to the ab plane": "over 50"}, "hole_density_of_states_mass_mₑ": 49, "effective_density_of_valence_states_at_300_K_per_cm3": 8.7e+21, "valence_top_at": "zone-boundary point k = (0.5, 0.5, 0)", "distance_to_the_next_valence_band_of_its_spin_eV": 0.02}, "ground_state": {"method": "r²SCAN", "program": "dft", "energy_above_hull_meV_per_atom": 0, "magnetic_order": "antiferromagnetic"}, "notes_on_the_results": {"notes": ["Electrons, whose edge lies at the zone-boundary point k = (0.5, 0.5, 0): 180 mₑ along b, 920 along a and 39000 normal to the ab plane, with a harmonic mean of 440. Their density-of-states mass, with all bands and valleys, is 33.9 mₑ. At the edge's own wavevector, the next band of its spin lies 2.63 eV higher. Among the states within 0.1 eV of the edge, that vertical distance is no smaller.", "Holes, whose edge lies at the zone-boundary point k = (0.5, 0.5, 0): 450 mₑ along b, 730 at 2° from a and 5300 at 2° from the normal to the ab plane, with a harmonic mean of 800. Their density-of-states mass, with all bands and valleys, is 49.2 mₑ. At the edge's own wavevector, the next band of its spin lies 0.03 eV lower. Among the states within 0.1 eV of the edge, that vertical distance falls to about 0.02 eV.", "The gap of these bands, 0.91 eV, is well under HSE06's, 3.82, so their edges may be other states than the real ones, or have other shapes."], "on_the_method": {"known_error": "We have no test on magnets or on bands as narrow as its electrons' and holes', whose masses depend strongly on the functional, and whose real carriers often hop as small polarons."}}, "run_times": {"this_property": ["r²SCAN single point with band energies, 5 runs (18 atoms, 150 k-points, spin-polarised): from 96 s (bands at 24 k-points) to 4.6 min (bands at 320 k-points) on 16 vCPUs (Intel Xeon), summing to 13 min.", "BoltzTraP2, band interpolation and Boltzmann transport (18 atoms, 8 bands, 66 irreducible k-points): 4 s on 4 vCPUs (Intel Xeon).", "Together these used 3.5 vCPU-hours."]}}